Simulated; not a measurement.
{"formula": "La2PdPtZn4", "space_group": "Amm2", "property": "relaxed structure and formation energy", "method": {"name": "r²SCAN", "program": "dft", "known_error": "On alloys and other crystals with few anions or none in our tests, it missed measured formation enthalpies by 0.05 eV per atom and volumes by 1.5% on average. Its competing phases and elements may have used any of our builds. Put on one zero, their energies agreed within 0.13 meV per atom in nine of ten, but about one magnetic run in fifty ended in another state."}, "notes": ["A learned potential took the relaxation's first steps, and DFT finished it. No distortion of lower symmetry was looked for, except any that an order of spins or orbitals brings, so the crystal may be unstable against one.", "The values with spin–orbit coupling rest on a further run, with no atom moved. All the others leave it out.", "The hull is built from a list of measured and predicted phases of these elements, in the same method. Most of those were relaxed by a learned potential and then loosely by DFT, which in a few left the potential's cell as it was.", "In our tests the cohesive energies of 22 transition metals missed by 0.4 eV per atom on average, and a compound carries its elements' errors in proportion.", "The states at the Fermi level are averaged over about 0.1 eV.", "A label such as La1 counts that element's sites, in the structure's order.", "The formation energy is relative to double hcp La, fcc Pd (ferromagnetic in r²SCAN, unlike the real metal; the moments lower that metal by about 10 meV per Pd atom), fcc Pt and hcp Zn.", "Our list of phases has no other structure of this formula, so none was compared."], "structure": {"cell": {"a": 7.308, "b": 4.361, "c": 9.996}, "sites": [["La", "2a", 0, 0, 0], ["La", "2b", 0.5, 0, 0.1442], ["Pd", "2a", 0, 0, 0.2824], ["Pt", "2b", 0.5, 0, 0.8596], ["Zn", "4c", 0.1897, 0, 0.7148], ["Zn", "4c", 0.3086, 0, 0.4279]], "relaxed_in": "r²SCAN", "before_relaxation": {"source": "a calculated one from the Open Quantum Materials Database", "space_group": "Amm2", "cell": {"a": 7.685, "b": 4.224, "c": 10.092}, "sites": [["La", "2a", 0, 0, 0], ["La", "2b", 0.5, 0, 0.1328], ["Pd", "2a", 0, 0, 0.2819], ["Pt", "2b", 0.5, 0, 0.8485], ["Zn", "4c", 0.1965, 0, 0.7138], ["Zn", "4c", 0.3014, 0, 0.4164]]}}, "values": {"formation_energy_eV_per_atom": -0.693, "energy_above_hull_meV_per_atom": 12, "cohesive_energy_eV_per_atom": 3.63, "band_gap_eV": 0.0, "states_at_fermi_level_per_eV_per_atom": 0.46, "unenhanced_sommerfeld_coefficient_mJ_per_K2_per_mol_of_atoms": 1.09, "density_g_per_cm3": 8.76, "volume_Å3_per_atom": 19.91, "magnetic_order": "none", "formation_energy_with_spin_orbit_eV_per_atom": -0.686, "band_gap_with_spin_orbit_eV": 0.0, "states_at_fermi_level_with_spin_orbit_per_eV_per_atom": 0.46, "dimensions_of_bonding": 3, "is_polar": true, "nearest_neighbours_Å": {"Pd–Zn": 2.67, "Pt–Zn": 2.68, "La–Pd": 2.82, "La–Pt": 2.84}, "neighbours": {"La1": "3 Pd (1 at 2.82 and 2 at 3.08 Å), 10 Zn (2 at 3.17, 4 at 3.22 and 4 at 3.36 Å), 2 Pt at 3.91 Å and 2 La at 3.93 Å", "La2": "3 Pt (1 at 2.84 and 2 at 3.06 Å), 10 Zn (2 at 3.16, 4 at 3.22 and 4 at 3.37 Å), 2 Pd at 3.91 Å and 2 La at 3.93 Å", "Pd": "6 Zn (4 at 2.67 and 2 at 2.68 Å) and 3 La (1 at 2.82 and 2 at 3.08 Å)", "Pt": "6 Zn (4 at 2.68 and 2 at 2.69 Å) and 3 La (1 at 2.84 and 2 at 3.06 Å)", "Zn1": "2 Pd at 2.67 Å, 1 Pt at 2.69 Å, 4 Zn (1 at 2.77, 1 at 3.00 and 2 at 3.17 Å) and 5 La (1 at 3.17, 2 at 3.22 and 2 at 3.36 Å)", "Zn2": "2 Pt at 2.68 Å, 1 Pd at 2.68 Å, 4 Zn (1 at 2.80, 1 at 3.00 and 2 at 3.17 Å) and 5 La (1 at 3.16, 2 at 3.22 and 2 at 3.37 Å)"}, "lowest_mixture_of_other_formulas": [{"formula": "LaPtZn", "space_group": "Pnma", "share_of_atoms": 0.375, "formation_energy_eV_per_atom": -0.972, "structure_is_by_analogy": true}, {"formula": "LaPd2Zn3", "space_group": "P6/mmm", "share_of_atoms": 0.25, "formation_energy_eV_per_atom": -0.64, "structure_is_by_analogy": true}, {"formula": "LaZn4", "space_group": "Cmcm", "share_of_atoms": 0.208, "formation_energy_eV_per_atom": -0.372, "structure_is_from": "the Materials Project"}, {"formula": "LaPdZn2", "space_group": "Cmcm", "share_of_atoms": 0.167, "formation_energy_eV_per_atom": -0.618, "structure_is_by_analogy": true}], "energy_above_that_mixture_meV_per_atom": 12}, "notes_on_the_results": {"notes": ["No lower state came from starting with parallel or opposed spins."]}, "run_times": {"relaxation_and_ground_state": ["The learned potential PET-MAD, first guess at the structure, which DFT may not use (8 atoms): 10 s on 4 vCPUs (Intel Xeon).", "r²SCAN single point, 8 runs (8 atoms): from 16 s (240 k-points, light settings) to 40 s (600 k-points) on 4 vCPUs (AMD EPYC), summing to 3.4 min.", "r²SCAN single point, 4 runs (16 atoms, spin-polarised, light settings): from 18 s (120 k-points) to 32 s (128 k-points) on 16 vCPUs (AMD EPYC), summing to 94 s.", "r²SCAN relaxation (8 atoms, 240 k-points, 5 steps): 12 s on 16 vCPUs (AMD EPYC).", "r²SCAN single point with band energies (8 atoms, 288 k-points, bands at 244 k-points): 14 s on 16 vCPUs (AMD EPYC).", "r²SCAN single point with density of states (8 atoms, 108 k-points, 864-point k-mesh for the density of states): 40 s on 4 vCPUs (AMD EPYC).", "r²SCAN+SOC single point with density of states (8 atoms, 108 k-points, 864-point k-mesh for the density of states): 32 s on 16 vCPUs (AMD EPYC).", "Together these used 58 vCPU-minutes."]}}